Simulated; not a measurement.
{"fragment": "MoO2(acac)2", "formula": "MoC10H14O6", "covered_by": "acac*, 2 in the cell, or 1.2 a nm²", "abbreviations": {"acac": "acetylacetonate, C5H7O2"}, "face": "Mo(321)", "about": "Part of a network of reactions for the thermal atomic layer deposition of Mo on itself. The slab was cut from the crystal at rev-vdW-DF2's lattice (a = 3.149 Å), and is 8.2 Å thick, with its lowest 45% of atoms held. It has narrow (110) terraces, between close-packed steps. In rev-vdW-DF2's tests of this slab with Cl, CO and an adatom, a finer k-mesh than the energies' moved an energy of adsorption by up to 0.02 eV (0.9%), a wider cell (where the site was the same) by 0.010 eV (0.5%), and more held layers by 0.007 eV (0.4%), where the percentages are of those energies' mean size.", "method": "Plane-wave PAW DFT in our DFT code. rev-vdW-DF2 made the structures and vibrations, from starts that learned potentials proposed, and r²SCAN+rVV10, optB88-vdW and RPBE are single points on those structures. optB88-vdW is close kin to rev-vdW-DF2, so their agreement shows little. RPBE has no dispersion, so it binds large fragments too weakly, to the slab and to each other. A star marks what is adsorbed. Energies are electronic, with no zero-point energy unless they say so. PET-MAD ran with D3 dispersion. The slab is Mo99, with its lowest 45 atoms held, in a cell of 1.67 nm² by 27.5 Å, with a dipole correction. Its k-mesh is 2×2 shifted for structures and 2×2 shifted for energies, which are extrapolated from a Gaussian smearing of 0.2 eV. Each energy had a search for lower electronic states. rev-vdW-DF2's also tested for a magnet, and the other methods have spin only where it found one. In a bond or a structure the slab's atoms are marked (s) and the layer's (l), and z is from the slab's highest atom under the layer alone. Atoms count as bonded within 1.22 times the sum of their covalent radii plus 0.1 Å, and hollows of different stacking aren't told apart. Wavenumbers are with the slab held still, so by the reduced mass the stretch of a bond to one of its atoms is too low, by up to about half where that atom is much the lighter. The layer is held still too, so the stretch of a heavy atom's bond to one of its light atoms can be several times too low. The layer's copies are spectators, and whatever the equation names is added to them. Every structure has that same count, which stay whole on the slab but are arranged anew, and its energy is taken against the layer alone, as its own search arranged it, which needn't be the lowest way. What is added can squeeze the spectators into the rest of a small cell, which can cost more than on a wide face at this coverage. Only a metal atom that is added, bare or in a complex, may bond to spectators, and not if one of its ligands is their like. Any other bond to one counts as another species, and so as another step. Whether such a layer would form, or last at a process's temperature, isn't tested here.", "the_layer_alone_in_rev-vdW-DF2": {"copies_by_their_bonds": {"C to 1 Mo; C to 2 Mo (×2); O to 2 Mo (×2)": 2}}, "known_errors": ["Against 9 binding energies of H, O and small molecules on Ru, Rh and Ir, derived from measurements, the mean absolute error was 0.33 eV (29% of the mean size) in rev-vdW-DF2, 0.49 (43%) in r²SCAN+rVV10, 0.33 (29%) in optB88-vdW and 0.29 (25%) in RPBE. In rev-vdW-DF2, all of them were too strong. RPBE's error is mostly that of NH₃ and two alkanes, which it binds too weakly or not at all. In rev-vdW-DF2, 7 differences between them of over 0.2 eV (0.61 on average) were 25% off, and 100% had the right sign. So rev-vdW-DF2 missed our pass mark (0.2 eV and 25%, with differences under 50% off and 85% right in sign). Trends between faces are barely tested. No measured case had a halogen, a precursor or a large ligand, or was on Mo or a compound.", "In all 26 whole reactions that were checked against tabulated enthalpies (of metal halides, carbonyls and RuO₄), all four methods put the way from the gaseous precursor to the film too far uphill, by a mean 1.6 to 1.9 eV a molecule (47% to 57% of the mean size). Their spread doesn't show this error, and how it's shared among the steps is unknown.", "That check is of clean faces. Among spectators only two values were checked, water's binding among O on Ru and CO's barrier to burning among O on Rh (with 0.44 of a layer, against the measured 0.5), and the mean absolute error was 0.18 eV (20% of the mean size) in rev-vdW-DF2, 0.33 (37%) in r²SCAN+rVV10, 0.18 (21%) in optB88-vdW and 0.27 (30%) in RPBE. These are too few for a pass.", "A lower arrangement may exist. A fragment that is no step's reactant has seldom had such a start.", "Of 161 random states and tops on covered faces, a search twice as long from another seed found one lower by over 0.1 eV for 29 (18%), by 1.12 eV at most, and only a higher one for 25. It found one for 1 of the 2 that had none.", "In 14 random cases with no spin in the narrower cells, VASP's r²SCAN+rVV10 gave the saddles' heights over their two ends within 0.008 eV of this program's on average (1.0% of their mean size), and 0.04 eV at worst."], "search": "The learned potential PET-MAD relaxed 56 starts, and then 32 changes to the lowest. The starts brought the free molecule down onto the layer or into a hole in it, or took its poses from the clean face, so a lower form may lie behind a barrier. One more had DFT's state on the clean face, held while the spectators settled. Another learned potential relaxed the lowest again. DFT relaxed 5 of the proposed structures.", "reaction": "MoO2(acac)2(g) → MoO2(acac)2*", "its_energy_eV": {"covered": {"rev-vdW-DF2": -6.17, "r²SCAN+rVV10": -7.0, "signs": "agree"}, "clean": {"rev-vdW-DF2": -7.17, "r²SCAN+rVV10": -8.0, "optB88-vdW": -6.97, "RPBE": -3.54}}, "rise_from_the_clean_face_eV": {"rev-vdW-DF2": 1.0, "r²SCAN+rVV10": 1.01, "signs": "agree"}, "entrance": "PET-MAD pressed the molecule through the layer onto the slab and lifted it off in several ways, and DFT relaxed only the highest point of the lowest one or two, with the height of its centre held and springs that keep its bonds from stretching far, which can raise it. A point whose layer then moved by over 0.8 Å is passed over, so the easiest way in may be lower. It lay 2.8 Å from the slab, and at -0.64 eV against the free molecule in rev-vdW-DF2. So no clear barrier over the gas was seen, but the potential may hide one further in.", "in_rev-vdW-DF2": {"bonded": "Mo to 6 Mo; O to 2 Mo (×3); C to 1 Mo; C to 3 Mo; H to 1 Mo; C to 2 Mo; O to 3 Mo", "bonded_on_the_clean_face": "Mo to 6 Mo; O to 2 Mo (×3); C to 1 Mo; C to 3 Mo; H to 1 Mo; C to 2 Mo; O to 3 Mo", "bonds_to_the_slab_Å": {"Mo1–Mo(s)": [2.64, 2.7, 2.8, 2.97, 3.02, 3.16], "O15–Mo(s)": [2.1, 2.18], "C20–Mo(s)": [2.28], "C22–Mo(s)": [2.36, 2.4, 2.6], "H23–Mo(s)": [1.99], "C24–Mo(s)": [2.19, 2.67], "O29–Mo(s)": [2.1, 2.13], "O30–Mo(s)": [1.97, 2.01], "O31–Mo(s)": [2.04, 2.17, 2.18]}, "own_bonds_Å": {"C2–C6": 1.5, "Mo1–O7": 2.2, "C6–O7": 1.27, "C6–C8": 1.43, "C8–C10": 1.38, "C10–C11": 1.49, "C10–O15": 1.32, "C16–C20": 1.52, "Mo1–O21": 1.97, "C20–O21": 1.36, "C20–C22": 1.5, "C22–H23": 1.15, "C22–C24": 1.52, "C24–C25": 1.52, "C24–O29": 1.4, "Mo1–O30": 2.15, "Mo1–O31": 2.1}, "bader_charge_e": -3.42, "bader_charges_e": {"Mo1": 1.22, "C2": 0.0, "C6": 0.84, "O7": -1.15, "C8": -0.03, "C10": 0.64, "C11": 0.01, "O15": -1.17, "C16": 0.02, "C20": 0.4, "O21": -1.05, "C22": -0.38, "C24": 0.27, "C25": 0.01, "O29": -1.04, "O30": -1.03, "O31": -1.11}, "work_function_eV": {"the_layer_alone": 4.11, "with_it": 3.27}, "wavenumbers_cm-1": "43 60 76 92 102 105 111 123 132 145 152 159 170 181 193 197 221 234 252 256 268 271 279 296 323 338 361 370 385 409 446 448 468 487 505 526 535 542 559 605 607 634 656 748 777 806 917 924 927 961 983 992 993 1001 1004 1012 1017 1073 1117 1145 1163 1186 1226 1320 1328 1330 1334 1338 1341 1397 1406 1406 1410 1412 1418 1423 1427 1462 1548 2388 2871 2878 2906 2932 2945 2966 2973 2996 3004 3027 3036 3038 3099", "to_the_nearest_spectators_Å": ["H27–H(l) 2.12", "O7–H(l) 2.15"], "structure_Å": "Mo1 0.00 0.00 0.82; C2 0.18 -0.34 4.80; H3 -0.12 0.69 5.01; H4 -0.71 -0.85 4.38; H5 0.50 -0.84 5.72; C6 1.23 -0.36 3.73; O7 1.05 0.38 2.71; C8 2.40 -1.16 3.91; H9 2.56 -1.60 4.89; C10 3.40 -1.34 2.97; C11 4.72 -1.96 3.30; H12 5.51 -1.20 3.15; H13 4.76 -2.32 4.33; H14 4.93 -2.78 2.60; O15 3.23 -1.00 1.71; C16 -3.46 0.64 2.63; H17 -2.96 1.58 2.89; H18 -3.50 0.01 3.54; H19 -4.50 0.86 2.33; C20 -2.66 -0.09 1.56; O21 -1.45 -0.44 2.08; C22 -3.37 -1.16 0.78; H23 -4.47 -0.99 1.05; C24 -3.18 -2.63 1.16; C25 -4.19 -3.06 2.21; H26 -5.22 -2.84 1.89; H27 -4.11 -4.14 2.39; H28 -3.97 -2.54 3.17; O29 -1.93 -3.18 1.49; O30 0.58 -1.98 1.40; O31 1.30 1.54 0.22; Mo(s) 1.90 0.37 -1.51; Mo(s) -0.53 -1.00 -1.57; Mo(s) -2.53 0.61 -0.61; Mo(s) -0.35 2.10 -0.85; Mo(s) -0.40 -3.04 0.06; Mo(s) 2.05 -1.75 0.04; Mo(s) 4.43 -0.44 0.08; Mo(s) -2.94 -2.36 -1.48; Mo(s) -5.00 -0.67 -0.84; Mo(s) -2.78 -4.44 0.00; Mo(s) 2.09 3.30 -0.79; H(l) -5.21 -5.09 3.93; H(l) 2.81 1.50 2.18"}, "doubts": ["Some of these results are doubtful; see the notes after them."], "notes_on_the_results": {"doubts": ["In rev-vdW-DF2 1 of 5 starts of MoO2(acac)2* on the clean face didn't stay as they were. The lowest of those became MoO(acac)2* + O*, 1.25 eV above the given state, which may be short-lived."]}, "run_times": ["a search for a fragment's layers with the learned potential PET-MAD (225 atoms): 10,186 s on 16 vCPUs (AMD EPYC).", "anneals by molecular dynamics, and relaxations with a learned potential, and not DFT (127 atoms): 119 s on one shared H100.", "relaxations with a learned potential, and not DFT, 2 runs (127 to 158 atoms): 2 to 3 s each on one shared H100.", "rev-vdW-DF2 relaxation of a slab in our DFT code, 9 runs (127 to 158 atoms): 215 to 1,450 s each on 16 vCPUs (AMD EPYC, Intel Xeon).", "rev-vdW-DF2 single point on a slab in our DFT code, with a search for lower electronic states, 7 runs (127 to 158 atoms): 69 to 1,702 s each on 16 vCPUs (AMD EPYC, Intel Xeon).", "a search for a fragment's poses with the learned potential PET-MAD (130 atoms): 2,681 s on 16 vCPUs (Intel Xeon).", "a search for a fragment's poses among spectators with the learned potential PET-MAD (158 atoms): 2,617 s on 16 vCPUs (Intel Xeon).", "a search for spectators' places around a held fragment with the learned potential PET-MAD (158 atoms): 408 s on 16 vCPUs (AMD EPYC).", "r²SCAN+rVV10 single point on a slab in our DFT code, with a search for lower electronic states, 4 runs (127 to 158 atoms): 335 to 910 s each on 16 vCPUs (AMD EPYC, Intel Xeon).", "optB88-vdW single point on a slab in our DFT code, with a search for lower electronic states, 4 runs (127 to 158 atoms): 79 to 231 s each on 16 vCPUs (AMD EPYC, Intel Xeon).", "RPBE single point on a slab in our DFT code, with a search for lower electronic states, 4 runs (127 to 158 atoms): 63 to 143 s each on 16 vCPUs (AMD EPYC, Intel Xeon).", "rev-vdW-DF2 force constants of an adsorbate by finite differences in our DFT code, 6 runs (158 atoms): 1,277 to 3,870 s each on 16 vCPUs (AMD EPYC, Intel Xeon).", "rev-vdW-DF2 relaxation with a molecule's height held in our DFT code, with the learned potential PET-MAD choosing the steps (158 atoms): 948 s on 16 vCPUs (AMD EPYC)."]}